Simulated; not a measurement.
{"formula": "Ba2SrMg9", "space_group": "R-3m", "property": "relaxed structure and formation energy", "method": {"name": "r²SCAN", "program": "dft", "known_error": "On alloys and other crystals with few anions or none in our tests, it missed measured formation enthalpies by 0.05 eV per atom and volumes by 1.5% on average. Its competing phases and elements may have used any of our builds. Put on one zero, their energies agreed within 0.13 meV per atom in nine of ten, but about one magnetic run in fifty ended in another state."}, "notes": ["A learned potential took the relaxation's first steps, and DFT finished it. No distortion of lower symmetry was looked for, except any that an order of spins or orbitals brings, so the crystal may be unstable against one.", "The hull is built from a list of measured and predicted phases of these elements, in the same method. Most of those were relaxed by a learned potential and then loosely by DFT, which in a few left the potential's cell as it was.", "The states at the Fermi level are averaged over about 0.1 eV.", "A label such as Mg1 counts that element's sites, in the structure's order.", "The formation energy is relative to bcc Ba, fcc Sr (ferromagnetic in r²SCAN, unlike the real metal; the moments lower that metal by about 8 meV per Sr atom) and hcp Mg.", "Our list of phases has no other structure of this formula, so none was compared."], "structure": {"cell": {"a": 6.441, "c": 31.111}, "sites": [["Ba", "6c", 0, 0, 0.1435], ["Sr", "3a", 0, 0, 0], ["Mg", "3b", 0, 0, 0.5], ["Mg", "6c", 0, 0, 0.3337], ["Mg", "18h", 0.1669, 0.8331, 0.2532]], "relaxed_in": "r²SCAN", "before_relaxation": {"source": "a calculated one from the Alexandria database", "space_group": "R-3m", "cell": {"a": 6.432, "c": 31.343}, "sites": [["Ba", "6c", 0, 0, 0.143], ["Sr", "3a", 0, 0, 0], ["Mg", "3b", 0, 0, 0.5], ["Mg", "6c", 0, 0, 0.334], ["Mg", "18h", 0.1666, 0.8334, 0.2533]]}}, "values": {"formation_energy_eV_per_atom": -0.061, "energy_above_hull_meV_per_atom": 31, "cohesive_energy_eV_per_atom": 1.83, "band_gap_eV": 0.0, "states_at_fermi_level_per_eV_per_atom": 0.74, "unenhanced_sommerfeld_coefficient_mJ_per_K2_per_mol_of_atoms": 1.74, "density_g_per_cm3": 2.59, "volume_Å3_per_atom": 31.05, "magnetic_order": "none", "dimensions_of_bonding": 3, "is_polar": false, "nearest_neighbours_Å": {"Mg–Mg": 3.1, "Sr–Mg": 3.72, "Ba–Mg": 3.78}, "neighbours": {"Ba": "12 Mg (6 at 3.78, 3 at 3.79 and 3 at 3.89 Å), 3 Ba at 3.99 Å and 1 Sr at 4.47 Å", "Sr": "18 Mg (6 at 3.72 and 12 at 4.07 Å) and 2 Ba at 4.47 Å", "Mg1": "6 Mg at 3.27 Å and 6 Ba at 3.79 Å [icosahedron]", "Mg2": "9 Mg (3 at 3.10, 3 at 3.12 and 3 at 3.72 Å) and 3 Sr at 3.72 Å", "Mg3": "7 Mg at 3.10 to 3.27 Å, 3 Ba (2 at 3.78 and 1 at 3.89 Å) and 2 Sr at 4.07 Å [icosahedron]"}, "lowest_mixture_of_other_formulas": [{"formula": "Ba6Mg23", "space_group": "Fm-3m", "share_of_atoms": 0.659, "formation_energy_eV_per_atom": -0.084, "structure_is_from": "the Materials Project"}, {"formula": "SrMg2", "space_group": "P6_3/mmc", "share_of_atoms": 0.25, "formation_energy_eV_per_atom": -0.111, "structure_is_from": "the Materials Project"}, {"formula": "BaMg2", "space_group": "P6_3/mmc", "share_of_atoms": 0.091, "formation_energy_eV_per_atom": -0.097, "structure_is_from": "the Materials Project"}], "energy_above_that_mixture_meV_per_atom": 31}, "notes_on_the_results": {"notes": ["The relaxed crystal is itself among the listed phases, one from Alexandria.", "No moments survive from a start with parallel spins. The first, coarse run had moments, which died in the relaxation."]}, "run_times": {"relaxation_and_ground_state": ["The learned potential PET-MAD, first guess at the structure, which DFT may not use (12 atoms): 10 s on 4 vCPUs (Intel Xeon).", "r²SCAN single point, 4 runs (12 atoms): from 7 s (108 k-points, light settings) to 17 s (256 k-points) on 4 vCPUs (AMD EPYC), summing to 52 s.", "r²SCAN relaxation, 3 runs (12 atoms, 4 steps): from 13 s (256 k-points) to 16 s (108 k-points, spin-polarised) on 16 vCPUs (AMD EPYC), summing to 44 s.", "r²SCAN single point with band energies (12 atoms, 108 k-points, bands at 90 k-points): 10 s on 16 vCPUs (AMD EPYC).", "Together these used 19 vCPU-minutes."]}}